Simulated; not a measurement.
{"formula": "CuPO4", "space_group": "Pnma", "property": "Bader charges", "method": {"name": "r²SCAN, with Bader's analysis of the density", "program": "our DFT code", "known_error": "In our tests on over 100 crystals, our DFT code's and VASP's mean charges of an element differed by 0.01 e in the median, and by about 0.3 e at most, in perchlorates, where our DFT code's match a calculation with all the electrons."}, "notes": ["A Bader charge is not an oxidation state: in a salt it's usually smaller, and in an alloy it also counts how the atoms share the space.", "Our own script averages the atoms' charges, and gives any maximum of the density on a bond between two like atoms of a non-metal or metalloid to those atoms."], "caution": "The crystal's structure or ground state is in some doubt; see the notes after the results.", "structure": {"cell": {"a": 9.815, "b": 5.933, "c": 5.326}, "sites": [["Cu", "4c", 0.1864, 0.25, 0.1256], ["P", "4c", 0.3853, 0.25, 0.5416], ["O", "4c", 0.0406, 0.25, 0.9194], ["O", "4c", 0.3591, 0.25, 0.258], ["O", "8d", 0.1811, 0.5527, 0.1849]], "relaxed_in": "r²SCAN", "starting_structure": "a calculated one from the Materials Project"}, "values": {"mean_charges_e": {"Cu": 1.44, "P": 3.87, "O": -1.33}, "mean_basin_volumes_Å3": {"Cu": 10.2, "P": 2.8, "O": 15.0}}, "ground_state": {"method": "r²SCAN", "program": "our DFT code", "energy_above_hull_meV_per_atom": 96, "magnetic_order": "none"}, "notes_on_the_results": {"notes": ["The basins leave out 6% of the cell, where the density is under 0.001 electrons per bohr³.", "The remaining notes are on the crystal's structure and ground state.", "Another structure of this formula, one built by analogy with a form of AuPO₄, in space group C2/c, lies 22 meV per atom below the crystal.", "In r²SCAN, a gap as narrow as this crystal's is often half the real one, or less."]}, "run_times": {"this_property": ["Our DFT code, r²SCAN single point with Bader charges (24 atoms, 120 k-points): 40 s on 4 vCPUs (AMD EPYC)."]}}